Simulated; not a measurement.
{"formula": "ZrOTe", "space_group": "P4/nmm", "property": "dielectric response", "method": {"name": "r²SCAN perturbation theory for the field, and r²SCAN+rVV10 finite displacements for the vibrations, at 0 K", "program": "dft", "known_error": "In our tests against measurements, in r²SCAN, electronic permittivities over 5, in transition metals' compounds, were typically 16% too high (12 crystals), and static ones under 20 in those compounds were 13% off (10, mostly measured at room temperature)."}, "notes": ["In our tests on crystals that have gaps under 1.5 eV and no Pb or Bi, the electronic permittivity was up to 40% off.", "The indices and the reflectance, at normal incidence, hold well below the gap and above the vibrations, and the polarisability is by Clausius and Mossotti's relation. A single permittivity is a mean over directions, and the single index and the reflectance follow from the mean electronic permittivity. The principal indices are listed lowest first, and the birefringence is their spread.", "Tensors have x along a and y in the plane of a and b, and a Born tensor is that of the atom at its site's listed position, with a row for each direction of the field.", "The listed frequencies are harmonic, at Γ and transverse, with each degenerate set given once. Stability away from Γ wasn't calculated.", "The values leave out spin–orbit coupling.", "The remaining notes are on the crystal's structure and ground state.", "With spin–orbit coupling a gap in r²SCAN+rVV10 is usually too narrow, so it needn't be nearer the real one than the gap without."], "caution": "Some of these results are doubtful; see the notes after them.", "values": {"static_permittivity": 19.7, "electronic_permittivity": 10.6, "ionic_permittivity": 9.08, "refractive_index": 3.26, "principal_refractive_indices": [2.718, 3.495, 3.495], "birefringence": 0.777, "reflectance_below_the_gap": 0.281, "electronic_polarisability_Å3_per_formula_unit": 10.9, "static_permittivity_tensor": [[24.2, 0, 0], [0, 24.2, 0], [0, 0, 10.6]], "electronic_permittivity_tensor": [[12.2, 0, 0], [0, 12.2, 0], [0, 0, 7.39]], "born_charges_e": [{"site": "Zr", "mean": 4.86, "tensor": [[5.34, 0, 0], [0, 5.34, 0], [0, 0, 3.89]]}, {"site": "O", "mean": -2.95, "tensor": [[-2.76, 0, 0], [0, -2.76, 0], [0, 0, -3.34]]}, {"site": "Te", "mean": -1.91, "tensor": [[-2.58, 0, 0], [0, -2.58, 0], [0, 0, -0.55]]}], "infrared_active_frequencies_cm-1": [116, 181, 367, 521], "permittivity_that_each_adds": [5.1, 0.21, 2.92, 0.85], "other_optical_frequencies_cm-1": [74, 126, 177, 271, 377, 552], "highest_polar_longitudinal_frequency_cm-1": 605}, "structure": {"origin_choice": 2, "cell": {"a": 3.646, "c": 8.987}, "sites": [["Zr", "2c", 0.25, 0.25, 0.1334], ["O", "2a", 0.75, 0.25, 0], ["Te", "2c", 0.25, 0.25, 0.6818]], "relaxed_in": "r²SCAN+rVV10", "starting_structure": "a calculated one from the Alexandria database"}, "ground_state": {"method": "r²SCAN+rVV10", "program": "dft", "energy_above_hull_meV_per_atom": 21, "magnetic_order": "none"}, "notes_on_the_results": {"notes": ["The least direct gap is only 1.13 eV in r²SCAN+rVV10, whose gaps are usually too narrow, so the electronic permittivity and the figures that grow with it may be too large. In our tests r²SCAN's ε∞ was 7% above measurement in GaAs, but 29% in Cu₂O, whose band edge has d states.", "Of the 9.08 that the ions add to the mean permittivity, 5.10 comes from the vibration at 116 cm⁻¹ (kinetic energy 47% Zr and 46% Te), 2.92 from that at 367 cm⁻¹ (86% O and 14% Zr) and 0.85 from that at 521 cm⁻¹ (89% O and 10% Zr). The polar vibrations' mean frequency, weighted by what each adds and taken over inverse squares, is 149 cm⁻¹.", "The lowest optical vibration's kinetic energy is 93% Te, and the highest one's 100% O.", "The structure's symmetry forbids piezoelectricity.", "The remaining notes are on the crystal's structure and ground state.", "At its size, the gap in r²SCAN+rVV10 is typically 20 to 40% too narrow, by our tests, and can be under half the real one."]}, "run_times": {"this_property": ["r²SCAN+rVV10 finite-difference Γ-point phonons with their ground state (6 atoms, 196 k-points): 82 s on 4 vCPUs (Intel Xeon 6975P-C).", "r²SCAN DFPT permittivity and Born charges with their ground state (6 atoms, 196 k-points, 1,176-point k-mesh for the density and further k-points of its own for the field's response): 55 s on 4 vCPUs (AMD EPYC 9R45).", "Together these used 9.1 vCPU-minutes."]}}